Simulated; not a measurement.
{"formula": "Na3AmBi2", "space_group": "P-3m1", "property": "relaxed structure and formation energy", "method": {"name": "r²SCAN+rVV10", "program": "dft", "known_error": "On compounds of Pa to Cm in our tests, with or without rVV10, it missed over 50 measured formation enthalpies by 0.07 to 0.08 eV per atom and 147 volumes by 2.2% on average."}, "notes": ["DFT took every step of the relaxation. No distortion of lower symmetry was looked for, except any that an order of spins or orbitals brings, so the crystal may be unstable against one.", "The values with spin–orbit coupling rest on a further run, with no atom moved and the spins started along c. All the others leave it out. With Pa to Cm we haven't tested the coupling's effect on the formation energy against measurement, and it can differ much between functionals and between programs.", "The hull is built from a list of measured and predicted phases of these elements, in the same method. Most of those were relaxed by a learned potential and then loosely by DFT, which in a few left the potential's cell as it was.", "In our tests the cohesive energies of Th to Cm missed by up to 1 eV per atom.", "Without spin–orbit coupling, which lowers free atoms of Tl, Pb, Bi and Po, the cohesive energy is too high.", "The density takes Am's mass number as 243.", "The states at the Fermi level are averaged over about 0.1 eV.", "A label such as Na1 counts that element's sites, in the structure's order.", "Our list of phases has no other structure of this formula, so none was compared.", "Nearly all the compounds of Am from which the hull is built are copies of like elements' compounds, so a missing competing phase is likelier than usual.", "A partly filled 5f shell has several states in r²SCAN, and a calculation can end in one that is up to 0.1 eV per atom above the lowest, with another gap and another ranking of the magnetic orders. In our tests, r²SCAN's volumes for metals with moments on americium ran from 4 to 15% too large. In our tests against measurement, r²SCAN bound trivalent americium too weakly, by about 0.8 eV for each Am atom, and tetravalent by 0.4. So it can make americium divalent where it really isn't.", "The moments on americium are the spins alone, without the orbital moment. In trivalent americium, the usual kind, the orbital moment cancels the spin, so americium may really have no moment.", "Americium has no stable isotope, so this crystal is radioactive.", "DFT can miss strong correlation in the 5f bands of americium, so the real states at the Fermi level may be quite different.", "r²SCAN+rVV10 can give a metal moments that are too large, or that the real one lacks, and can choose the wrong order."], "structure": {"cell": {"a": 5.144, "c": 7.522}, "sites": [["Na", "1a", 0, 0, 0], ["Na", "2d", "1/3", "2/3", 0.1748], ["Am", "1b", 0, 0, 0.5], ["Bi", "2d", "1/3", "2/3", 0.7193]], "relaxed_in": "r²SCAN+rVV10", "before_relaxation": {"source": "a guess, made by putting other elements into another crystal's structure, with its cell estimated from like compounds, by learned potentials and a fit to DFT's volumes", "space_group": "P-3m1", "cell": {"a": 5.118, "c": 7.885}, "sites": [["Na", "1a", 0, 0, 0], ["Na", "2d", "1/3", "2/3", 0.1682], ["Am", "1b", 0, 0, 0.5], ["Bi", "2d", "1/3", "2/3", 0.717]]}}, "values": {"formation_energy_eV_per_atom": -0.571, "energy_above_hull_meV_per_atom": 38, "cohesive_energy_eV_per_atom": 2.42, "band_gap_eV": 0.0, "states_at_fermi_level_per_eV_per_atom": 0.43, "unenhanced_sommerfeld_coefficient_mJ_per_K2_per_mol_of_atoms": 1.01, "density_g_per_cm3": 7.03, "volume_Å3_per_atom": 28.73, "magnetic_order": "antiferromagnetic", "kind_of_order_is_decided_in_this_method": true, "net_moment_μB_per_formula_unit": 0.0, "formation_energy_with_spin_orbit_eV_per_atom": -0.573, "band_gap_with_spin_orbit_eV": 0.0, "states_at_fermi_level_with_spin_orbit_per_eV_per_atom": 0.55, "dimensions_of_bonding": 3, "is_polar": false, "nearest_neighbours_Å": {"Na–Bi": 3.08, "Na–Na": 3.25, "Am–Bi": 3.4}, "neighbours": {"Na1": "6 Na at 3.25 Å, 6 Bi at 3.64 Å and 2 Am at 3.76 Å", "Na2": "4 Bi (3 at 3.08 and 1 at 3.43 Å), 3 Na at 3.25 Å and 3 Am at 3.85 Å [1 more Bi at 4.10 Å]", "Am": "6 Bi at 3.40 Å and 8 Na (2 at 3.76 and 6 at 3.85 Å)", "Bi": "7 Na (3 at 3.08, 1 at 3.43 and 3 at 3.64 Å) and 3 Am at 3.40 Å [1 more Na at 4.10 Å]"}, "lowest_mixture_of_other_formulas": [{"formula": "Na3Bi", "space_group": "P6_3/mmc", "share_of_atoms": 0.667, "formation_energy_eV_per_atom": -0.495, "structure_is_from": "the Materials Project"}, {"formula": "Am4Bi3", "space_group": "I-43d", "share_of_atoms": 0.233, "formation_energy_eV_per_atom": -0.915, "structure_is_by_analogy": true}, {"formula": "AmBi2", "space_group": "Cmcm", "share_of_atoms": 0.1, "formation_energy_eV_per_atom": -0.65, "structure_is_by_analogy": true}], "energy_above_that_mixture_meV_per_atom": 38}, "notes_on_the_results": {"notes": ["The formation energy is relative to bcc Na, double hcp Am (antiferromagnetic in r²SCAN+rVV10, unlike the real metal) and rhombohedral Bi.", "The relaxed crystal is itself among the listed phases, one built by analogy with a form of Li₃NdBi₂."]}, "run_times": {"relaxation_and_ground_state": ["r²SCAN+rVV10 single point, 2 runs (6 atoms, spin-polarised): 29 s (288 k-points, light settings) and 34 s (75 k-points) on 4 vCPUs (Intel Xeon).", "r²SCAN+rVV10 single point, 5 runs (spin-polarised): from 24 s (12 atoms, 144 k-points, light settings) to 89 s (12 atoms, 400 k-points) on 16 vCPUs (Intel Xeon), summing to 3.4 min.", "r²SCAN+rVV10 relaxation (6 atoms, 288 k-points, spin-polarised, 6 steps): 53 s on 16 vCPUs (Intel Xeon).", "r²SCAN+rVV10 single point with band energies (12 atoms, 400 k-points, bands at 122 k-points, spin-polarised): 1.8 min on 16 vCPUs (Intel Xeon).", "r²SCAN+rVV10 single point with density of states (12 atoms, 72 k-points, 576-point k-mesh for the density of states, spin-polarised): 47 s on 16 vCPUs (Intel Xeon).", "r²SCAN+rVV10+SOC single point with density of states (12 atoms, 72 k-points, 576-point k-mesh for the density of states): 3.9 min on 16 vCPUs (Intel Xeon).", "Together these used 2.9 vCPU-hours."]}}